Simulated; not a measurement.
{"subject": "A step of wet etching: the Ga–O bond of GaCl₂(H₂O)–OGa(OH)₂(H₂O), attacked in water by water, with 3 further water molecules", "context": "The cluster is a free molecule that stands for one site of Ga₂O₃, with no lattice to hold it. A metal starts with at most four neighbours here, fewer than it has in many solids, and so may react far more easily than its film. Its levels include its uptake of water, which is taken to be fast, so they aren't like for like with a nonmetal's. It can take up only the case's own few waters, which it shares with any second metal, so it may still have too few. The etchant is met in rinses and every aqueous bath. Clusters and etchants are crossed systematically, so this needn't be a workable etch, and one step's rate isn't a film's etch rate.", "cluster_smiles": "[OH][Ga]([OH])(<-[OH2])[O:2][Ga:1](<-[OH2])([Cl])[Cl]", "etchant_smiles": "[OH2:3]", "numbered_atoms": "1 is the centre, 2 leaves it, and 3 or an atom like it attacks. Protons on N, O, S and halogens are free to move, so the names are of the starting forms.", "total_charge": 0, "method": {"search": "A learned potential (OrbMol-v2), with a correction for the solvent that we fitted to DFT, searched at random for the complexes, intermediates and saddles, with protons passing directly or by way of the other molecules. It kept only paths on which the named etchant breaks the named bond, though a water may bind the centre too, and which leave the cluster's other bonds whole. So an attack by another of the molecules, on another bond or on a capping group may be faster. It also left out structures with a further bridge to a metal, which can be much lower. Most of that search ran on a quicker network that we taught to copy the potential, which then refined the lowest. A second search tried more of the waters on each metal, and other ways of sharing them and their protons, at the minima and saddles of the likelier paths, and a third did so again at those that then seemed to decide the barrier. DFT converged those that seemed clearly lower, and ωB97M-V chose among them. B3LYP-D4 binds each of a metal's ligands about 10 kJ/mol more weakly than ωB97M-V. That, and its liking for H₃O⁺, were then allowed for in choosing those forms, the paths and the side wells. All structures are closed shells, so no path by way of radicals, or of the solid's own electrons and holes, was searched.", "structures_and_vibrations": "B3LYP-D4 in PySCF, in a C-PCM continuum of water with SMD's radii (but at least 2 Å for metals), then converged the lowest candidates, followed each saddle downhill to both its ends by relaxations in short steps, and gave the vibrations, by differences of its forces. Its basis is def2-SVP on H to F, and def2-TZVP on heavier atoms without the main groups' f functions, with diffuse functions on N, chalcogens and halogens. Every structure, vibration and energy here is from DFT or beyond. ", "energies": "Final energies are single points by PySCF, in the def2-TZVPD basis with density fitting, in SMD's continuum of water at 25 °C, with SMD18's radii for Br and I and at least 2 Å for each metal. Elements past Kr have def2's scalar-relativistic core potentials, and there is no other relativity, no spin–orbit coupling and no counterpoise correction. The second continuum is C-PCM, with 1.2 times the van der Waals radii (1.32 Å for H, and at least 2.4 Å for metals) and no surface tensions. The values in a vacuum are on the same structures. There most ions with two or more negative charges don't bind their last electrons, which only the basis holds in. CCSD(T) is a composite estimate of its basis limit in a vacuum, with ωB97M-V's solvation energy added: Hartree–Fock in quadruple zeta, MP2's correlation extrapolated from triple and quadruple zeta (both by PySCF), and Psi4's DLPNO-CCSD(T) less its local MP2 in triple zeta, with its normal cut-offs, but for a tight one on pairs and looser ones on triples. The bases are jun-cc-pV(n+d)Z for H, B to F and Al to Cl, cc-pwCVnZ for the d block, and aug-cc-pwCVnZ less its highest diffuse shell for the heavier p block, with core potentials from Cu on. The d block's outer cores and the heavier p block's d shells are correlated, and other cores are frozen. On 14 small reactions of ours, the local approximation was 0.014 eV (0.6% of their mean size) from canonical CCSD(T) on average, and at most 0.04 eV (3%), and bound every complex a little too weakly.", "charges_and_bond_orders": "Charges, Wiberg's bond orders (both in intrinsic atomic orbitals) and frontier levels are ωB97M-V's in SMD. Atoms are numbered by their lines in that point's own structure, and angles are in degrees.", "free_energies": "A free energy adds to each method's energy the zero-point and thermal terms of a rigid rotor and harmonic oscillator, with Grimme's free-rotor entropy for soft modes, at 1 mol/L. Each state is the lowest arrangement that was found for it, with no symmetry number or entropy of conformers, so values are for one bond. Changes of conformer and of hydrogen bonds, the moves of protons away from an intermediate's centre or within the reactants' and products' complexes, and a metal's uptake of water are all taken to be fast.", "barriers_and_rates": "The barrier is the largest rise in free energy along the path, from the separate reactants, their complex, or any intermediate that is reached before that rise's top. B3LYP-D4, with estimated thermal terms, judges which minima off the path are so reached. But where such a minimum seemed deep enough to raise the barrier, and its way in lay within about 30 kJ/mol of that top, ωB97M-V at 25 °C settles it for all methods. Every method's barrier is along the path that is lowest by ωB97M-V, which needn't be its own lowest. Rates are Eyring's, with no tunnelling or recrossing. The continuum is that of pure water at 25 °C at every temperature, which is a rough stand-in for a hot or concentrated bath, and its own entropy is counted in the energy. Bringing molecules together costs a gas's entropy here, so a barrier from the separate reactants probably grows too fast with temperature, by roughly 15 kJ/mol in 100 K, and these rates give no reliable activation energy."}, "known_errors": "These calculations missed their check against measurements, in every method. On 31 measured rates of molecules in water, ωB97M-V's barriers are 13 kJ/mol (17%) off on average, which is over a hundredfold in rate. It orders 49 of 53 clearly different pairs of molecules' rates rightly, but its differences are about as far off as the measured ones are large. Against 19 etch rates of Si, Ge and their compounds, each taken as one site's barrier, it's 27 kJ/mol (30%) off, and orders only 16 of 21 clear pairs rightly, so it doesn't predict selectivities. Its 22 activation energies are 30 kJ/mol (51%) too low on average. No molecule tested an oxidation, fluoride's attack on Si, or any bond of Si or Ge but Si–O, and nothing tested HfO₂, ZrO₂, a low-k film or any III–V compound but AlN. For metals, ωB97M-V's barriers are 15 kJ/mol (29%) too low on average for eight exchanges on dissolved Al and Ga. Against nine etch rates of metals' oxides they are 44 (54%) too low, and order only 8 of 14 clear pairs rightly. In our own tests, three new searches in place of the one, with an earlier and less thorough way of following them up, moved 102 barriers by 4 kJ/mol (6%) on average, 13 of them by over 10, and by at most 26. Converging and vibrating the structures again in a triple-zeta basis on every atom moved 21 smaller cases' barriers by 1.2 kJ/mol (1.4%) on average, and by at most 4. The forces leave out the grid's response. Adding it, on a finer grid, moved 34 structures' free energies by 0.3 kJ/mol on average (0.4% of a typical barrier), and by at most 3.", "separate_reactants": {"about": "The zero of every level is the cluster alone at 1 mol/L, and the etchant together with its waters at 13.8 mol/L, which is pure water's 55.3 shared among such clusters, each in the continuum. The cluster's form has OH(Ga) and OH(Ga)(Ga) in place of the named form's O(Ga)(Ga) and OH₂(Ga), since none was found that is clearly lower by ωB97M-V. Its metal has taken up no more water there, so the other levels include any that it then binds.", "cluster": {"centre": "Ga6", "centre's_charge": 1.1, "centre's_neighbours": [{"atoms": "Ga6–O5", "group": "OH(Ga), which leaves", "length_ang": 1.914, "bond_order": 0.47, "charge": -0.81, "hydrogen_bonds_accepted": 0}, {"atoms": "Ga6–O7", "group": "OH", "length_ang": 1.854, "bond_order": 0.61, "charge": -0.85, "hydrogen_bonds_accepted": 1, "angle_from_the_leaving_atom": 99}, {"atoms": "Ga6–Cl8", "group": "Cl", "length_ang": 2.198, "bond_order": 0.85, "charge": -0.41, "hydrogen_bonds_accepted": 0, "angle_from_the_leaving_atom": 108}, {"atoms": "Ga6–Cl9", "group": "Cl", "length_ang": 2.2, "bond_order": 0.84, "charge": -0.41, "hydrogen_bonds_accepted": 0, "angle_from_the_leaving_atom": 109}], "highest_filled_eV": -10.901, "lowest_empty_eV": 0.189}, "etchant_with_its_waters": {"molecules": "4 H₂O", "highest_filled_eV": -11.552}}, "mechanism": "hydrolysis, in which the metal's uptake of water isn't counted as a step of its own", "lowest_path_found": [{"point": "the reactants' complex", "molecules": "Ga₂H₆O₅Cl₂ + 4 H₂O", "free_energy_at_25_C_kJ_per_mol": {"ωB97M-V": -3.4, "PBE0-D3(BJ)": -13.5, "r²SCAN-D4": -16.9, "LC-ωPBE-D3(BJ)": -7.2, "ωB97M-V in C-PCM": -13.8}, "energy_without_thermal_terms_by_ωB97M-V_kJ_per_mol": -59.7, "centre": "Ga6", "centre's_charge": 1.09, "centre's_neighbours": [{"atoms": "Ga6–O5", "group": "OH(Ga), which leaves", "length_ang": 1.87, "bond_order": 0.54, "charge": -0.84, "hydrogen_bonds_accepted": 0}, {"atoms": "Ga6–Cl8", "group": "Cl", "length_ang": 2.192, "bond_order": 0.87, "charge": -0.4, "hydrogen_bonds_accepted": 0, "angle_from_the_leaving_atom": 110}, {"atoms": "Ga6–Cl9", "group": "Cl", "length_ang": 2.191, "bond_order": 0.86, "charge": -0.4, "hydrogen_bonds_accepted": 0, "angle_from_the_leaving_atom": 110}, {"atoms": "Ga6–O10", "group": "OH₂", "length_ang": 1.908, "bond_order": 0.49, "charge": -0.73, "hydrogen_bonds_accepted": 0, "angle_from_the_leaving_atom": 106}], "imaginary_modes_counted_as_real_per_cm": ["9i"]}, {"point": "saddle 1", "what": "Between the two ends of its descents, Ga6–O5 breaks.", "unstable_mode_per_cm": "71i", "that_mode_mostly_changes": ["O5–Ga6"], "free_energy_at_25_C_kJ_per_mol": {"ωB97M-V": 24.6, "PBE0-D3(BJ)": 21.3, "r²SCAN-D4": 13.4, "LC-ωPBE-D3(BJ)": 29.0, "ωB97M-V in C-PCM": 10.3}, "energy_without_thermal_terms_by_ωB97M-V_kJ_per_mol": -40.0, "centre": "Ga6", "centre's_charge": 1.05, "centre's_neighbours": [{"atoms": "Ga6–O5", "group": "OH(Ga), which leaves", "length_ang": 2.633, "bond_order": 0.14, "charge": -0.86, "hydrogen_bonds_accepted": 0}, {"atoms": "Ga6–O7", "group": "OH", "length_ang": 1.871, "bond_order": 0.59, "charge": -0.86, "hydrogen_bonds_accepted": 1, "angle_from_the_leaving_atom": 75}, {"atoms": "Ga6–Cl8", "group": "Cl", "length_ang": 2.291, "bond_order": 0.72, "charge": -0.5, "hydrogen_bonds_accepted": 0, "angle_from_the_leaving_atom": 175}, {"atoms": "Ga6–Cl9", "group": "Cl", "length_ang": 2.224, "bond_order": 0.8, "charge": -0.44, "hydrogen_bonds_accepted": 0, "angle_from_the_leaving_atom": 81}, {"atoms": "Ga6–O11", "group": "OH", "length_ang": 1.872, "bond_order": 0.59, "charge": -0.86, "hydrogen_bonds_accepted": 1, "angle_from_the_leaving_atom": 80}]}, {"point": "the products' complex", "molecules": "GaH₆O₄⁺ + GaH₂O₂Cl₂⁻ + 3 H₂O", "free_energy_at_25_C_kJ_per_mol": {"ωB97M-V": 1.9, "PBE0-D3(BJ)": -9.3, "r²SCAN-D4": -11.2, "LC-ωPBE-D3(BJ)": 0.3, "ωB97M-V in C-PCM": -1.0}, "energy_without_thermal_terms_by_ωB97M-V_kJ_per_mol": -58.2, "centre": "Ga6", "centre's_charge": 1.08, "centre's_neighbours": [{"atoms": "Ga6–O5", "group": "OH(Ga), which leaves", "length_ang": 4.127, "bond_order": 0, "charge": -0.92, "hydrogen_bonds_accepted": 0}, {"atoms": "Ga6–O7", "group": "OH", "length_ang": 1.855, "bond_order": 0.61, "charge": -0.86, "hydrogen_bonds_accepted": 1}, {"atoms": "Ga6–Cl8", "group": "Cl", "length_ang": 2.219, "bond_order": 0.82, "charge": -0.43, "hydrogen_bonds_accepted": 0}, {"atoms": "Ga6–Cl9", "group": "Cl", "length_ang": 2.239, "bond_order": 0.76, "charge": -0.44, "hydrogen_bonds_accepted": 1}, {"atoms": "Ga6–O11", "group": "OH", "length_ang": 1.855, "bond_order": 0.61, "charge": -0.86, "hydrogen_bonds_accepted": 1}]}], "barrier": {"at_25_C_kJ_per_mol": {"ωB97M-V": 28.0, "PBE0-D3(BJ)": 34.8, "r²SCAN-D4": 30.3, "LC-ωPBE-D3(BJ)": 36.2, "ωB97M-V in C-PCM": 24.1}, "range_over_the_methods_kJ_per_mol": 12.1, "that_range_as_percent_of_ωB97M-V's_barrier": 43, "by_ωB97M-V_it_runs": "from the reactants' complex to saddle 1", "its_parts_by_ωB97M-V_kJ_per_mol": {"energy_in_a_vacuum": 68.2, "the_continuum": -48.5, "zero_point_energy": 2.3, "thermal_enthalpy": -3.8, "minus_T_times_entropy": 9.8}, "the_same_rise_by_the_structures'_B3LYP-D4_kJ_per_mol": 38.8}, "rates": [{"celsius": 25, "barrier_by_ωB97M-V_kJ_per_mol": 28.0, "log10_of_the_rate_per_second_in_pure_water": {"ωB97M-V": 7.9, "PBE0-D3(BJ)": 6.7, "r²SCAN-D4": 7.5, "LC-ωPBE-D3(BJ)": 6.5, "ωB97M-V in C-PCM": 8.6}}, {"celsius": 80, "barrier_by_ωB97M-V_kJ_per_mol": 36.0, "log10_of_the_rate_per_second_in_pure_water": {"ωB97M-V": 7.5, "PBE0-D3(BJ)": 7.5, "r²SCAN-D4": 8.2, "LC-ωPBE-D3(BJ)": 6.9, "ωB97M-V in C-PCM": 9.1}}, {"celsius": 160, "barrier_by_ωB97M-V_kJ_per_mol": 52.5, "log10_of_the_rate_per_second_in_pure_water": {"ωB97M-V": 6.6, "PBE0-D3(BJ)": 7.0, "r²SCAN-D4": 8.0, "LC-ωPBE-D3(BJ)": 6.1, "ωB97M-V in C-PCM": 8.3}}], "net_reaction": {"about": "That bond's reaction with the neutral reagent, between separate molecules in the continuum with no explicit water, each at 1 mol/L but for water, which is pure. The form of [OH][Ga]([OH])(<-[OH2])[O][Ga](<-[OH2])([Cl])[Cl] that is used has OH(Ga) and OH(Ga)(Ga) in place of the named form's O(Ga)(Ga) and OH₂(Ga), since none was found that is clearly lower by ωB97M-V. Against eight measured equilibria, ωB97M-V's net reactions are 28 kJ/mol (109%) too favourable for the four in which HF replaces a borate's OH, and 6 (47%) off on average for the rest.", "smiles": "O + [OH][Ga]([OH])(<-[OH2])[O][Ga](<-[OH2])([Cl])[Cl] >> [OH][Ga](<-[OH2])([Cl])[Cl] + [OH][Ga]([OH])([OH])<-[OH2]", "free_energy_at_25_C_kJ_per_mol": {"ωB97M-V": 38.1, "PBE0-D3(BJ)": 44.1, "r²SCAN-D4": 43.2, "LC-ωPBE-D3(BJ)": 42.6, "CCSD(T)": 35.6, "ωB97M-V in C-PCM": 46.1}, "energy_without_thermal_terms_by_ωB97M-V_kJ_per_mol": 62.8}, "starts_in_the_search": 13400, "series": ["MCl₂(H₂O)–OM(OH)₂(H₂O), in which what changes is the element M", "GaCl₂(H₂O)–OGa(OH)₂(H₂O) with each etchant"], "structures_ang": {"the separate cluster": ["O 1.676 0.951 2.424", "Ga 1.214 0.053 0.914", "O 1.095 1.254 -0.623", "O 2.348 -1.328 0.574", "O -0.640 -0.435 0.905", "Ga -1.889 -0.538 -0.542", "O -1.164 0.769 -1.640", "Cl -3.871 -0.011 0.248", "Cl -1.831 -2.561 -1.403", "H 1.085 1.699 2.597", "H 0.214 1.114 -1.157", "H -0.931 -0.863 1.729", "H 2.061 -1.847 -0.192", "H 1.839 1.193 -1.247", "H -1.203 0.550 -2.585"], "the reactants' complex": ["O -0.824 -1.673 -1.719", "Ga 0.265 -0.253 -1.250", "O 0.687 0.902 -2.633", "O 1.808 -0.820 -0.403", "O -0.631 0.753 0.111", "Ga -1.770 0.140 1.461", "O 0.555 3.020 0.546", "Cl -1.680 1.481 3.192", "Cl -3.786 -0.180 0.663", "O -1.087 -1.553 2.014", "O 1.470 -1.495 2.132", "O -1.452 -3.344 0.226", "O 1.959 3.091 -1.754", "H -1.586 -1.395 -2.251", "H -0.084 1.119 -3.179", "H -1.264 -2.758 -0.566", "H 2.319 -1.453 -0.928", "H 1.174 2.961 1.290", "H 1.123 3.133 -0.264", "H -1.278 -2.309 1.343", "H -0.065 -1.531 2.130", "H 1.807 -0.773 2.683", "H 1.667 -1.231 1.184", "H 1.490 2.305 -2.153", "H -2.379 -3.616 0.139", "H -0.175 1.638 0.313", "H 1.739 3.841 -2.328"], "saddle 1": ["O -0.110 0.050 -1.620", "Ga 1.250 -0.479 -0.373", "O 1.706 -2.238 -0.501", "O 0.492 -0.277 1.378", "O 2.313 1.002 -0.537", "Ga 0.965 3.206 -0.032", "O 0.242 2.566 -1.634", "Cl -0.373 5.034 0.312", "Cl 3.006 4.082 -0.148", "O -0.302 -3.802 0.475", "O 0.623 2.242 1.537", "O -2.530 -0.568 -0.876", "O -1.701 -1.730 1.445", "H -1.058 -0.204 -1.367", "H 2.046 -2.479 -1.377", "H -1.266 -2.579 1.150", "H 0.432 0.741 1.543", "H -0.748 -4.242 -0.265", "H -0.520 3.105 -1.897", "H 0.439 -3.288 0.062", "H -0.062 1.080 -1.690", "H -0.019 2.709 2.092", "H 3.107 0.980 0.017", "H -2.959 -1.225 -1.445", "H -2.375 -1.024 -0.013", "H -0.393 -0.730 1.516", "H -2.206 -1.934 2.247"], "the products' complex": ["O -0.051 0.836 -1.278", "Ga 1.406 -0.155 -0.515", "O 1.598 -1.746 -1.407", "O 0.780 -0.646 1.226", "O 2.878 0.905 -0.388", "Ga 0.087 3.034 1.782", "O -0.864 2.728 0.218", "Cl -0.892 4.576 3.043", "Cl 2.169 3.713 1.316", "O -0.778 -2.953 -1.441", "O 0.104 1.378 2.617", "O -2.090 -0.640 -1.977", "O -1.158 -2.389 1.186", "H -0.853 0.285 -1.562", "H 2.030 -1.639 -2.268", "H 0.508 0.158 1.810", "H 0.025 -1.323 1.244", "H -0.797 -3.815 -1.882", "H -1.014 3.538 -0.294", "H 0.155 -2.603 -1.514", "H -0.387 1.613 -0.692", "H 0.563 1.391 3.471", "H 2.689 1.732 0.087", "H -1.720 -1.554 -1.889", "H -2.315 -0.539 -2.915", "H -0.985 -3.148 1.764", "H -1.089 -2.738 0.261"]}, "run_times": ["search by a learned potential (OrbMol-v2) plus a model of solvation (27 atoms): 867 s on 32 vCPUs (Intel Xeon).", "convergence of saddles, with the descents to their ends, by B3LYP-D4 in C-PCM water, in PySCF (27 atoms): 1,108 s on 16 vCPUs (Intel Xeon).", "relaxation of the lowest candidates by B3LYP-D4 in C-PCM water, in PySCF, 2 runs (27 atoms): 615 to 624 s each on 16 vCPUs (AMD EPYC).", "search by a learned potential (OrbMol-v2) plus a model of solvation, 7 runs (12 to 27 atoms): 64 to 717 s each on 16 vCPUs (AMD EPYC, Intel Xeon).", "vibrations by B3LYP-D4 in C-PCM water, in PySCF, 3 runs (27 atoms): 824 to 956 s each on 32 vCPUs (AMD EPYC).", "def2-TZVPD single points in PySCF, in four functionals in SMD water, and in ωB97M-V also in C-PCM and a vacuum, 3 runs (27 atoms): 799 to 1,224 s each on 8 vCPUs (AMD EPYC, Intel Xeon).", "relaxation of the lowest candidates by B3LYP-D4 in C-PCM water, in PySCF (15 atoms): 342 s on 8 vCPUs (AMD EPYC).", "vibrations by B3LYP-D4 in C-PCM water, in PySCF (15 atoms): 307 s on 16 vCPUs (Intel Xeon).", "relaxation of the lowest candidates by B3LYP-D4 in C-PCM water, in PySCF, 4 runs (3 to 12 atoms): 17 to 150 s each on 4 vCPUs (AMD EPYC).", "vibrations by B3LYP-D4 in C-PCM water, in PySCF, 4 runs (3 to 12 atoms): 7 to 235 s each on 4 vCPUs (AMD EPYC, Intel Xeon).", "search by a learned potential (OrbMol-v2) plus a model of solvation, 3 runs (3 to 10 atoms): 10 to 220 s each on 4 vCPUs (AMD EPYC).", "def2-TZVPD single points in PySCF, in four functionals in SMD water, and in ωB97M-V also in C-PCM and a vacuum, 5 runs (3 to 15 atoms): 18 to 477 s each on 4 vCPUs (AMD EPYC)."]}